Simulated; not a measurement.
{"formula": "BaZnSnS4", "space_group": "Fdd2", "property": "relaxed structure and formation energy", "method": {"name": "r²SCAN+rVV10", "program": "dft", "known_error": "On compounds with a large volume per atom in our tests, it missed measured formation enthalpies by 0.06 eV per atom and volumes by 1.7% on average. Its competing phases and elements may have used any of our builds. Put on one zero, their energies agreed within 0.13 meV per atom in nine of ten, but about one magnetic run in fifty ended in another state."}, "notes": ["A learned potential took the relaxation's first steps, and DFT finished it. No distortion of lower symmetry was looked for, except any that an order of spins or orbitals brings, so the crystal may be unstable against one.", "The values with spin–orbit coupling rest on a further run, with no atom moved. All the others leave it out.", "The hull is built from a list of measured and predicted phases of these elements, in the same method. Most of those were relaxed by a learned potential and then loosely by DFT, which in a few left the potential's cell as it was.", "A label such as Ba1 counts that element's sites, in the structure's order.", "The formation energy is relative to bcc Ba, hcp Zn, grey Sn and orthorhombic S₈.", "Our list of phases has no other structure of this formula, so none was compared.", "The gap in r²SCAN+rVV10 is typically 20 to 30% too narrow, by our tests."], "values": {"formation_energy_eV_per_atom": -1.248, "energy_above_hull_meV_per_atom": 10, "cohesive_energy_eV_per_atom": 4.06, "band_gap_eV": 2.75, "gap_is_direct": true, "least_direct_gap_eV": 2.75, "density_g_per_cm3": 4.03, "volume_Å3_per_atom": 26.5, "magnetic_order": "none", "formation_energy_with_spin_orbit_eV_per_atom": -1.247, "band_gap_with_spin_orbit_eV": 2.73, "least_direct_gap_with_spin_orbit_eV": 2.73, "dimensions_of_bonding": 3, "is_polar": true, "nearest_neighbours_Å": {"Zn–S": 2.28, "Sn–S": 2.37, "Ba–S": 3.23}, "neighbours": {"Ba1, Ba2 and Ba3": "8 S at 3.23 to 3.27 Å", "Zn1 and Zn2": "4 S at 2.28 to 2.39 Å [ZnS₄, with angles of 97 to 124°]", "Sn1 and Sn2": "4 S at 2.37 to 2.42 Å [SnS₄ tetrahedron, angles 96 to 123°]", "S1, S2, S3, S4, S5, S6, S7 and S8": "1 Sn at 2.37 to 2.42 Å, 1 Zn at 2.28 to 2.39 Å (Sn–S–Zn 83 to 115°) and 2 Ba at 3.23 to 3.27 Å"}, "shortest_distances_of_other_pairs_Å": {"Zn–Sn": 3.18}, "lowest_mixture_of_other_formulas": [{"formula": "BaSnS3", "space_group": "Pnma", "share_of_atoms": 0.714, "formation_energy_eV_per_atom": -1.373, "structure_is_from": "the Materials Project"}, {"formula": "ZnS", "space_group": "F-43m", "share_of_atoms": 0.286, "formation_energy_eV_per_atom": -0.973, "structure_is_from": "the Materials Project"}], "energy_above_that_mixture_meV_per_atom": 10}, "measured": ["Measured at an unlisted temperature: a = 21.504 Å, b = 21.964 Å and c = 12.701 Å (Zeitschrift für Naturforschung B 35, 509, 1980; COD 7221382). The relaxed volume is 1.1% smaller. In the measured cell, the relaxed fractional coordinates put every atom within 0.08 Å of its measured place.", "Measured: band gap 3.25 eV (orthorhombic).", "Measured: density 4.019 g/cm³ (orthorhombic, calculated from X-ray cell).", "Measured: density 3.99 g/cm³ (calculated from lattice parameters).", "Measured: volume 26.78 Å³/atom (diffraction)."], "structure": {"cell": {"a": 21.391, "b": 21.868, "c": 12.689}, "sites": [["Ba", "8a", 0, 0, 0.0034], ["Ba", "8a", 0, 0, 0.5], ["Ba", "16b", 0.001, 0.2482, 0.0019], ["Zn", "16b", 0.0723, 0.1253, 0.2143], ["Zn", "16b", 0.1115, 0.1246, 0.7501], ["Sn", "16b", 0.0701, 0.375, 0.2917], ["Sn", "16b", 0.1132, 0.3757, 0.752], ["S", "16b", 0.0277, 0.3759, 0.6327], ["S", "16b", 0.0327, 0.124, 0.8718], ["S", "16b", 0.0457, 0.1261, 0.3886], ["S", "16b", 0.0482, 0.3742, 0.1083], ["S", "16b", 0.1248, 0.4573, 0.3776], ["S", "16b", 0.1263, 0.4569, 0.8791], ["S", "16b", 0.125, 0.0431, 0.1294], ["S", "16b", 0.1245, 0.0432, 0.6266]], "relaxed_in": "r²SCAN+rVV10", "before_relaxation": {"source": "a measured one from the Crystallography Open Database", "space_group": "Fdd2", "cell": {"a": 21.504, "b": 21.964, "c": 12.701}, "sites": [["Ba", "8a", 0, 0, 0], ["Ba", "8a", 0, 0, 0.4976], ["Ba", "16b", 0.0005, 0.2483, 0.0026], ["Zn", "16b", 0.0734, 0.1249, 0.2135], ["Zn", "16b", 0.1106, 0.1249, 0.7479], ["Sn", "16b", 0.0699, 0.3748, 0.2906], ["Sn", "16b", 0.1128, 0.3758, 0.7515], ["S", "16b", 0.0273, 0.3755, 0.6326], ["S", "16b", 0.032, 0.1231, 0.8722], ["S", "16b", 0.0464, 0.1256, 0.3926], ["S", "16b", 0.0478, 0.3738, 0.1108], ["S", "16b", 0.1221, 0.4586, 0.3776], ["S", "16b", 0.123, 0.458, 0.88], ["S", "16b", 0.124, 0.0437, 0.1271], ["S", "16b", 0.124, 0.0437, 0.6235]]}}, "notes_on_the_results": {"notes": ["Through its 8 S, each Ba shares edges with 2 Ba, 2 Zn and 2 Sn, and corners with 4 Ba, 4 Zn and 4 Sn. Through its 4 S, each Zn shares edges with 2 Ba and 1 Sn, and corners with 4 Ba and 2 Sn. Through its 4 S, each Sn shares edges with 2 Ba and 1 Zn, and corners with 4 Ba and 2 Zn.", "The relaxed crystal is itself among the listed phases, one from the Materials Project, and the Materials Project or the COD lists a sample in its space group.", "No moments survive from a start with parallel spins.", "The band gap is direct, at Γ."]}, "run_times": {"relaxation_and_ground_state": ["The learned potential PET-MAD, first guess at the structure, which DFT may not use (56 atoms): 15 s on 4 vCPUs (Intel Xeon).", "r²SCAN+rVV10 single point, 2 runs (56 atoms): 35 s (9 k-points, spin-polarised) and 44 s (3×3×3 k-mesh) on 16 vCPUs (AMD EPYC).", "r²SCAN+rVV10 single point (56 atoms, 4 k-points): 43 s on 4 vCPUs (AMD EPYC).", "r²SCAN+rVV10 relaxation (56 atoms, 9 k-points, 5 steps): 36 s on 16 vCPUs (AMD EPYC).", "r²SCAN+rVV10 single point with band energies, 2 runs (56 atoms, 2×2×2 k-mesh): 34 s (bands at 4 k-points) and 66 s (bands at 35 k-points) on 16 vCPUs (AMD EPYC).", "r²SCAN+rVV10+SOC single point with band energies (56 atoms, 4 k-points, bands at 11 k-points): 2.9 min on 16 vCPUs (AMD EPYC).", "Together these used 1.8 vCPU-hours."]}}